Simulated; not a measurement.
{"material": "amorphous Si₇Ge₅Te₆₁Se₂₇", "nominal_atomic_percent": {"Ge": 5.0, "Se": 27.0, "Si": 7.0, "Te": 61.0}, "how_its_cells_were_made": "A learned potential (a NEP) cooled 6 melts of about 100 atoms (starting temperature 1200 K) at 0.7 K/ps, under 0.3 GPa, and another, PET-MAD, annealed them. VASP, in r²SCAN+rVV10 without spin, then relaxed each glass's atoms and volume at 0 K. The melts were cooled under a load, which was chosen to bring six trial glasses near their measured densities. So fast a quench leaves more disorder than a real glass has, and the composition may really crystallise or unmix.", "cells": 6, "density": {"method": "The volume that VASP's r²SCAN+rVV10 gave after the learned potential's quench.", "known_error": "It was about 4% under the measured density in 32 chalcogenide glasses and films.", "g_per_cm3": 5.03}, "thermal_conductivity": {"method": "Calculated by the harmonic theory of Allen and Feldman, in r²SCAN+rVV10 without spin, by our plane-wave PAW DFT code. That relaxed each cell's atoms again at its volume, to 0.003 eV/Å, and found its force constants by perturbation theory, at 300 eV and Γ. They were interpolated to 4×4×4 wavevectors, with the long-ranged forces of the Born charges. Those forces are left out in cells 1, 2, 3, 5 and 6, and the levels there are smeared by 0.05 eV. A mode's diffusivity sums its couplings to the others by the heat flux, and we gave that sum's delta function a Gaussian's standard deviation of 0.29 to 0.3 meV, which is four spacings of the lower half of the modes. The modes have Bose–Einstein statistics, and the structure is frozen at every temperature. Anharmonicity, the long free paths of sound waves, any electrons' heat and a film's interfaces are left out.", "known_error": "It usually reads low, and it failed its check on changes. For about 35 chalcogenide glasses and films at room temperature, it gave a median of about 0.75 of the measured value, and 0.6 to 1.15 for eight in ten. Most bulk selenides read about 0.7, as did Ge₂Sb₂Te₅, the best-measured film, while one laboratory's films and two Te-rich glasses mostly read high. It followed the changes among bulk Ge–Ga–Se glasses, but among like tellurides it did worse than assuming none. Other temperatures are unchecked, and many such glasses soften or crystallise below 600 K.", "numerical_tests": "In tests on about ten chalcogenide cells, another k-point moved the value at 300 K by up to 4%, and the recommended 500 eV by about 1% at most. Leaving out the Born charges' forces lowered it by 2 to 6%. VASP's force constants, with our own sum, gave 7% more in one cell. Twice the atoms moved GeSe₂'s by −1 ± 3%.", "cautions": ["Some of these results are doubtful; see the notes after them."], "at_300_k_w_per_m_k": 0.125, "its_standard_error_over_the_cells": 0.003, "by_cell_at_300_k_w_per_m_k": {"1": 0.122, "2": 0.117, "3": 0.128, "4": 0.127, "5": 0.121, "6": 0.134}, "thermal_diffusivity_at_300_k_mm2_per_s": 0.109, "by_temperature_w_per_m_k": {"100 K": 0.118, "150 K": 0.122, "200 K": 0.124, "250 K": 0.124, "300 K": 0.125, "400 K": 0.125, "500 K": 0.125, "600 K": 0.125}, "notes_on_the_results": {"cautions": ["In cell 6, some interpolated modes away from Γ are imaginary, and are left out.", "Cell 3: Its response to a field was very uneven, or off by over 10% by the program's estimate, so it was run again without the field."]}}, "minimum_thermal_conductivity": {"method": "Cahill and Pohl's formula, for comparison, with the speeds of sound from Voigt's averages of VASP's r²SCAN+rVV10 elastic constants. For those a learned potential proposed how the ions follow a strain.", "known_error": "It reads high. For about 35 chalcogenides, the value at 300 K was a median 1.3 times the measured one, and 1.1 to 2.1 for eight in ten. Such cells' Young's moduli average about 14% under the measured ones, so the speeds are probably a little low.", "longitudinal_and_transverse_speeds_km_per_s": [2.08, 1.13], "at_300_k_w_per_m_k": 0.22, "at_high_temperature_w_per_m_k": 0.23}, "thermodynamics": {"method": "Our harmonic sums over the same r²SCAN+rVV10 modes of our DFT code, at constant volume.", "known_error": "They weren't checked against measurements. They leave out anharmonicity, expansion, the glass transition and the configurational entropy.", "heat_capacity_j_per_g_k": {"100 K": 0.182, "150 K": 0.206, "200 K": 0.217, "250 K": 0.224, "300 K": 0.228, "400 K": 0.232, "500 K": 0.234, "600 K": 0.235}, "vibrational_entropy_at_300_k_j_per_k_and_mole_of_atoms": 46.8, "zero_point_energy_mev_per_atom": 22.7}, "vibrations": {"method": "Our sums over the same harmonic r²SCAN+rVV10 modes and Allen–Feldman diffusivities of our DFT code, with the cells pooled. A participation ratio is 1 where all atoms share a mode's energy equally.", "known_error": "They weren't checked against measurements. In four cells of various glasses, VASP's wavenumbers agreed within about 5 cm⁻¹ (root mean square). So small a cell describes the lowest band poorly, and overstates a localised mode's participation ratio.", "columns": ["per cent of the modes", "their mean diffusivity in mm²/s", "per cent of the conductivity at 300 K", "their mean participation ratio at Γ", "per cent of the infrared intensity at Γ, by the Born charges of cell 4"], "by_wavenumber_per_cm": {"0 to 50": [23.8, 0.259, 59.2, 0.45, 7.0], "50 to 100": [31.3, 0.113, 33.7, 0.38, 23.1], "100 to 150": [15.7, 0.034, 5.0, 0.17, 18.5], "150 to 200": [13.4, 0.014, 1.7, 0.1, 8.2], "200 to 250": [6.4, 0.004, 0.3, 0.05, 6.1], "250 to 300": [2.2, 0.001, 0.0, 0.03, 6.9], "300 to 350": [1.2, 0.001, 0.0, 0.03, 1.5], "350 to 400": [1.7, 0.003, 0.0, 0.03, 13.7], "400 to 450": [2.9, 0.004, 0.1, 0.03, 9.5], "450 to 500": [1.4, 0.001, 0.0, 0.04, 5.4], "500 to 550": [0.1, 0.0, 0.0, 0.04, 0.0]}}, "run_times": ["r²SCAN+rVV10 relaxation, perturbation theory and Allen–Feldman sums in our DFT code, 5 runs (100 atoms): 2,743 to 5,421 s each on 16 vCPUs (AMD EPYC, Intel Xeon).", "r²SCAN+rVV10 relaxation, perturbation theory with a field and Allen–Feldman sums in our DFT code, 2 runs (100 atoms): 2,876 to 2,985 s each on 16 vCPUs (AMD EPYC)."]}